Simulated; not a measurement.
{"formula": "In4SnS8", "space_group": "R3m", "property": "relaxed structure and formation energy", "method": {"name": "r²SCAN", "program": "dft", "known_error": "On compounds other than oxides and halides in our tests, it missed measured formation enthalpies by 0.06 eV per atom and volumes by 1.6% on average. Its competing phases and elements may have used any of our builds. Put on one zero, their energies agreed within 0.13 meV per atom in nine of ten, but about one magnetic run in fifty ended in another state."}, "notes": ["A learned potential took the relaxation's first steps, and DFT finished it. No distortion of lower symmetry was looked for, except any that an order of spins or orbitals brings, so the crystal may be unstable against one.", "The values with spin–orbit coupling rest on a further run, with no atom moved. All the others leave it out.", "The hull is built from a list of measured and predicted phases of these elements, in the same method. Most of those were relaxed by a learned potential and then loosely by DFT, which in a few left the potential's cell as it was.", "A label such as In1 counts that element's sites, in the structure's order.", "Our list of phases has no other structure of this formula, so none was compared.", "The relaxed crystal is itself among the listed phases, one from the Materials Project."], "structure": {"cell": {"a": 7.594, "c": 18.581}, "sites": [["In", "3a", 0, 0, 0], ["In", "9b", 0.1541, 0.8459, 0.4657], ["Sn", "3a", 0, 0, 0.6203], ["S", "3a", 0, 0, 0.3831], ["S", "3a", 0, 0, 0.8668], ["S", "9b", 0.1543, 0.8457, 0.7147], ["S", "9b", 0.1715, 0.8285, 0.2159]], "relaxed_in": "r²SCAN", "before_relaxation": {"source": "a calculated one from the Materials Project", "space_group": "R3m", "cell": {"a": 7.678, "c": 18.75}, "sites": [["In", "3a", 0, 0, 0], ["In", "9b", 0.1541, 0.8459, 0.4637], ["Sn", "3a", 0, 0, 0.6171], ["S", "3a", 0, 0, 0.3813], ["S", "3a", 0, 0, 0.8661], ["S", "9b", 0.1531, 0.8469, 0.713], ["S", "9b", 0.1716, 0.8284, 0.2135]]}}, "values": {"formation_energy_eV_per_atom": -0.684, "energy_above_hull_meV_per_atom": 19, "cohesive_energy_eV_per_atom": 3.49, "band_gap_eV": 0.78, "gap_is_direct": false, "least_direct_gap_eV": 0.79, "density_g_per_cm3": 4.48, "volume_Å3_per_atom": 23.8, "magnetic_order": "none", "formation_energy_with_spin_orbit_eV_per_atom": -0.682, "band_gap_with_spin_orbit_eV": 0.77, "least_direct_gap_with_spin_orbit_eV": 0.79, "dimensions_of_bonding": 3, "is_polar": true, "nearest_neighbours_Å": {"In–S": 2.47, "Sn–S": 2.5}, "neighbours": {"In1": "4 S (1 at 2.47 and 3 at 2.52 Å) [InS₄ tetrahedron]", "In2": "6 S at 2.54 to 2.71 Å [InS₆ octahedron, angles 81 to 94°]", "Sn": "6 S (3 at 2.50 and 3 at 2.68 Å) [SnS₆ octahedron, angles 82 to 95°]", "S1": "3 In at 2.54 Å", "S2": "4 In (1 at 2.47 and 3 at 2.67 Å)", "S3": "3 In (1 at 2.52 and 2 at 2.71 Å) and 1 Sn at 2.68 Å", "S4": "1 Sn at 2.50 Å and 2 In at 2.60 Å"}, "shortest_distances_of_other_pairs_Å": {"In–In": 3.51, "In–Sn": 3.52}, "lowest_mixture_of_other_formulas": [{"formula": "In2S3", "space_group": "I4_1/amd", "share_of_atoms": 0.769, "formation_energy_eV_per_atom": -0.767, "structure_is_from": "the Materials Project"}, {"formula": "SnS2", "space_group": "P-3m1", "share_of_atoms": 0.231, "formation_energy_eV_per_atom": -0.492, "structure_is_from": "the Materials Project"}], "energy_above_that_mixture_meV_per_atom": 19}, "measured": ["Measured on SnIn4S8 (Fd-3m): band gap 2.0 eV (approximate).", "Measured on SnIn4S8 (cubic, Fd-3m): optical gap 2.08 eV (powder, 298 K, diffuse reflectance Tauc plot)."], "notes_on_the_results": {"notes": ["Through its 4 S, In1 shares corners with 9 In (In–S–In 118 to 120°) and 3 Sn. Through its 6 S, In2 shares edges with 4 In and 2 Sn, and corners with 3 In (In–S–In 118 to 120°). Through its 6 S, Sn shares edges with 6 In, and corners with 3 In.", "The formation energy is relative to tetragonal In, grey Sn and orthorhombic S₈.", "No moments survive from a start with parallel spins.", "The band gap is indirect, from a point near k = (0.2, 0, 0.2) to Γ. At their nearest, the two edges' k-points lie 0.20 Å⁻¹ apart. The least direct gap lies at Γ. Here k is in the reciprocal axes of the conventional cell.", "At its size, the gap in r²SCAN is typically 20 to 40% too narrow, by our tests, and can be under half the real one."]}, "run_times": {"relaxation_and_ground_state": ["r²SCAN single point, 3 runs (13 atoms): from 12 s (50 k-points) to 15 s (5×5×5 k-mesh) on 4 vCPUs (AMD EPYC), summing to 41 s.", "r²SCAN relaxation (13 atoms, 4×4×4 k-mesh, 5 steps): 22 s on 4 vCPUs (AMD EPYC).", "r²SCAN single point with band energies (13 atoms, 4×4×4 k-mesh, bands at 61 k-points): 13 s on 16 vCPUs (AMD EPYC).", "r²SCAN single point with band energies (13 atoms, 4×4×4 k-mesh, bands at 14 k-points): 12 s on 4 vCPUs (AMD EPYC).", "r²SCAN+SOC single point with band energies (13 atoms, 50 k-points, bands at 8 k-points): 16 s on 16 vCPUs (AMD EPYC).", "Together these used 13 vCPU-minutes."]}}